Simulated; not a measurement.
{"formula": "LaSnF5", "space_group": "C2/c", "property": "relaxed structure and formation energy", "method": {"name": "r²SCAN", "program": "dft", "known_error": "On oxides and halides in our tests, it missed measured formation enthalpies by 0.07 eV per atom and volumes by 1% on average. Its competing phases and elements may have used any of our builds. Put on one zero, their energies agreed within 0.13 meV per atom in nine of ten, but about one magnetic run in fifty ended in another state."}, "notes": ["The values with spin–orbit coupling rest on a further run, with no atom moved. All the others leave it out.", "The hull is built from a list of measured and predicted phases of these elements, in the same method. Most of those were relaxed by a learned potential and then loosely by DFT, which in a few left the potential's cell as it was.", "A label such as F1 counts that element's sites, in the structure's order.", "The formation energy is relative to double hcp La, grey Sn and F₂ molecules.", "Our list of phases has no other structure of this formula, so none was compared.", "The gap of a halide in r²SCAN is typically 25 to 35% too narrow, by our tests."], "values": {"formation_energy_eV_per_atom": -3.456, "energy_above_hull_meV_per_atom": 151, "cohesive_energy_eV_per_atom": 5.11, "band_gap_eV": 4.41, "gap_is_direct": false, "least_direct_gap_eV": 4.46, "density_g_per_cm3": 3.93, "volume_Å3_per_atom": 21.29, "magnetic_order": "none", "formation_energy_with_spin_orbit_eV_per_atom": -3.452, "band_gap_with_spin_orbit_eV": 4.39, "least_direct_gap_with_spin_orbit_eV": 4.44, "dimensions_of_bonding": 3, "is_polar": false, "nearest_neighbours_Å": {"Sn–F": 2.1, "La–F": 2.31}, "neighbours": {"La": "6 F (2 at 2.31, 2 at 2.32 and 2 at 2.39 Å) [LaF₆ octahedron, angles 82 to 98°]", "Sn": "4 F (2 at 2.10 and 2 at 2.23 Å) [SnF₄, all to one side, with angles of 82, 83, 88 and 158°]", "F1": "2 La at 2.32 Å (153° apart)", "F2": "1 Sn at 2.10 Å and 1 La at 2.39 Å", "F3": "1 Sn at 2.23 Å and 1 La at 2.31 Å"}, "lowest_mixture_of_other_formulas": [{"formula": "LaF3", "space_group": "P-3c1", "share_of_atoms": 0.571, "formation_energy_eV_per_atom": -4.508, "structure_is_from": "the Materials Project"}, {"formula": "SnF2", "space_group": "Pbcn", "share_of_atoms": 0.429, "formation_energy_eV_per_atom": -2.406, "structure_is_from": "our own calculations"}], "energy_above_that_mixture_meV_per_atom": 151}, "structure": {"cell": {"a": 9.171, "b": 7.633, "c": 9.032, "beta": 109.49}, "sites": [["La", "4a", 0, 0, 0], ["Sn", "4e", 0, 0.4842, 0.25], ["F", "4e", 0, 0.9281, 0.25], ["F", "8f", 0.0502, 0.2868, 0.1126], ["F", "8f", 0.2407, 0.4288, 0.4067]], "relaxed_in": "r²SCAN", "before_relaxation": {"source": "a calculated one from the Alexandria database", "space_group": "C2/c", "cell": {"a": 9.924, "b": 7.717, "c": 9.037, "beta": 113.87}, "sites": [["La", "4a", 0, 0, 0], ["Sn", "4e", 0, 0.4927, 0.25], ["F", "4e", 0, 0.9196, 0.25], ["F", "8f", 0.0222, 0.292, 0.0948], ["F", "8f", 0.2492, 0.4583, 0.3909]]}}, "notes_on_the_results": {"notes": ["DFT reaches this structure both by itself and after a learned potential has taken the relaxation's first steps. No distortion of lower symmetry was looked for, except any that an order of spins or orbitals brings, so the crystal may be unstable against one.", "Through its 6 F, La shares corners with 2 La (La–F–La 153°) and 4 Sn. Through its 4 F, Sn shares corners with 4 La.", "The SnF₂ in the mixture lies 4 meV per atom below a measured form, which is in space group C2/c (COD 1523455).", "No moments survive from a start with parallel spins.", "The band gap is indirect, from the zone-boundary point k = (1, 0, 0) to Γ. The least direct gap lies at the zone-boundary point k = (1, 0, 0). Here k is in the reciprocal axes of the conventional cell."]}, "run_times": {"relaxation_and_ground_state": ["The learned potential PET-MAD, first guess at the structure, which DFT may not use (14 atoms): 15 s on 4 vCPUs (AMD EPYC).", "r²SCAN single point, 4 runs (14 atoms): from 9 s (30 k-points) to 18 s (128 k-points) on 4 vCPUs (AMD EPYC), summing to 57 s.", "r²SCAN relaxation, 2 runs (14 atoms): 9 s (36 k-points, 7 steps) and 9 s (30 k-points, 6 steps) on 16 vCPUs (AMD EPYC).", "r²SCAN relaxation (14 atoms, 30 k-points, 2 steps): 12 s on 4 vCPUs (AMD EPYC).", "r²SCAN single point with band energies (14 atoms, 36 k-points, bands at 75 k-points): 9 s on 16 vCPUs (AMD EPYC).", "r²SCAN single point with band energies (14 atoms, 36 k-points, bands at 21 k-points): 12 s on 4 vCPUs (AMD EPYC).", "r²SCAN+SOC single point with band energies (14 atoms, 30 k-points, bands at 11 k-points): 8 s on 16 vCPUs (AMD EPYC).", "Together these used 16 vCPU-minutes."]}}